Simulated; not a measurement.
{"formula": "IrAg2Ga8", "space_group": "C2/m", "property": "optical response and colour of a metal", "method": {"name": "r²SCAN", "program": "dft", "known_error": "In our tests on 21 metals, its reflectance near 633 nm missed the measured one by 4 percentage points in the median, but by 19 to 28 in copper, TiN and AuAl₂, and in an earlier test by 38 in VN."}, "notes": ["The spectrum is that of independent particles, without local fields or spin–orbit coupling. The free electrons' damping isn't calculated, but taken as 0.1 eV. The transitions between bands are smeared by 0.1 eV, and their lifetimes, which would smooth peaks and dips, are left out.", "A reflectance is a flat surface's at normal incidence, and the colour is that of its mirror reflection in daylight. They and ε are means over polarisations. The film is free-standing and has that mean ε, and the sunlight is AM1.5G. The sphere is far smaller than the wavelength, and a value for a range is a mean over photon energy. The dip is the lowest clear local minimum from 390 to 750 nm, and its place is only rough.", "The lowest plasmon is taken as the first energy at which ε₁ rises through zero with an ε₂ under 2, or under 5 if that zero is sharp. The strongest peak of energy loss can lie far higher. Over 8 eV ε₁ often grazes zero, so the plasmon can be many eV wide, and another zero could have counted. Its energy hasn't been tested against measurement."], "structure": {"cell": {"a": 17.232, "b": 4.267, "c": 5.324, "beta": 95.64}, "sites": [["Ir", "2a", 0, 0, 0], ["Ag", "4i", 0.3141, 0, 0.4454], ["Ga", "4i", 0.1117, 0, 0.3308], ["Ga", "4i", 0.1298, 0, 0.8187], ["Ga", "4i", 0.2905, 0, 0.9232], ["Ga", "4i", 0.4931, 0, 0.2609]], "relaxed_in": "r²SCAN", "starting_structure": "a calculated one from the Alexandria database"}, "values": {"unscreened_plasma_energy_of_free_electrons_eV": 4.9, "least_unscreened_plasma_energy_over_polarisations_eV": 3.68, "polarisation_of_plasmon_and_onset": "in the direction in which the crystal conducts best", "lowest_plasmon_eV": 14.4, "interband_onset_eV": null, "reflectance_percent": {"450 nm": 66, "550 nm": 67, "633 nm": 65, "650 nm": 64}, "permittivity_at_633_nm": {"ε1": -2.3, "ε2": 37}, "dip_in_reflectance": {"wavelength_nm": 690, "reflectance_percent": 63}, "interband_ε2": {"0.5 eV": 65, "0.75 eV": 49, "1 eV": 42, "1.25 eV": 42, "1.5 eV": 36, "2 eV": 37, "3 eV": 18, "5 eV": 5.8}, "plasmonic_quality_−ε1/ε2_at_633_nm": 0.06, "colour_CIELAB": {"L*": 85, "a*": -1, "b*": 1, "C*": 1}, "sunlight_absorbed_by_an_opaque_piece_percent": 33, "daylight_through_a_10_nm_film_percent": 12, "width_of_hyperbolic_range_eV": 0.0, "absorption_of_a_small_sphere_in_water_um2_per_um3": {"400 to 700 nm": 10, "700 to 1350 nm": 3.2}, "mean_interband_ε2_from_800_to_2500_nm": 45}, "ground_state": {"method": "r²SCAN", "program": "dft", "energy_above_hull_meV_per_atom": 64, "magnetic_order": "none"}, "notes_on_the_results": {"notes": ["The free electrons' plasma energy is 4.90 eV (6.1 along b, 4.6 at 23° from c and 3.7 at 18° from a). The plasmon is given for light polarised in the direction in which the crystal conducts best. With the transitions between bands, the lowest plasmon lies at 14.40 eV, where that polarisation's ε₁ rises through zero and ε₂, with the free electrons' part, is 0.57.", "For light polarised in the direction in which the crystal conducts best, the ε₂ of the transitions between bands is already over 1 at 0.3 eV, the lowest energy that is looked at, so no onset is given. A clear window, in which it stays under 1 just above the plasmon, is looked for only where the plasmon lies under 5 eV.", "At 633 nm, by axis, ε is −13 + 28i along b, 0.06 + 37i nearly perpendicular to the ab plane and 6.1 + 46i at 9° from a. Depending on the polarisation, the reflectance runs from 63 to 68%, a contrast of 5 points.", "The absorption of a small sphere of it in water has no strong, clear peak between 0.5 and 5 eV, but rises to 82 μm² per μm³ by 5 eV. The sphere's plasmon needs ε₁ near −3.5 and a small ε₂.", "From 0.57 eV to 2.04 eV, ε₁ is negative for one polarisation and positive for another. But to count as hyperbolic it has to be larger in size than ε₂ in both, and no such range is 0.05 eV wide. Within that stretch it comes nearest at 0.92 eV, where ε is −50 + 57i along b and 26 + 35i at 15° from a."]}, "run_times": {"this_property": ["r²SCAN single point with independent-particle optics (11 atoms, 320 k-points, 80-point k-mesh for the optics, 144 bands, k·p interpolation between the k-points): 38 s on 16 vCPUs (Intel Xeon)."]}}